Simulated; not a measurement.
{"material": "amorphous Ge₃₀Te₄₃Se₂₇", "nominal_atomic_percent": {"Ge": 30.0, "Se": 27.0, "Te": 43.0}, "how_its_cells_were_made": "A learned potential (a NEP) cooled 6 melts of about 100 atoms (starting temperature 1200 K) at 0.7 K/ps, under 0.3 GPa, and another, PET-MAD, annealed them. VASP, in r²SCAN+rVV10 without spin, then relaxed each glass's atoms and volume at 0 K. The melts were cooled under a load, which was chosen to bring six trial glasses near their measured densities. So fast a quench leaves more disorder than a real glass has, and the composition may really crystallise or unmix.", "cell": "Number 1 of 6. One cell's values scatter about the glass's.", "atoms_in_the_cell": {"Ge": 30, "Se": 27, "Te": 43}, "structure": {"method": "A learned potential's quench, last relaxed in r²SCAN+rVV10 by our DFT code.", "cubic_cell_side_angstrom": 14.805, "positions_angstrom": {"Ge": [[14.18, 11.75, 8.11], [8.33, 0.89, 6.33], [9.43, 5.0, 8.25], [1.27, 3.63, 10.2], [0.47, 2.13, 7.34], [9.31, 8.5, 7.42], [7.5, 2.31, 9.31], [10.94, 11.28, 13.74], [2.11, 5.67, 7.07], [10.36, 3.26, 1.76], [4.94, 12.03, 13.44], [12.66, 5.49, 3.69], [12.89, 14.21, 13.18], [5.83, 14.13, 10.44], [7.28, 10.91, 9.87], [5.57, 13.44, 8.04], [12.03, 1.77, 13.24], [1.02, 11.69, 13.24], [1.15, 9.05, 6.33], [10.07, 14.29, 0.52], [7.13, 6.59, 5.49], [1.33, 10.17, 9.85], [8.15, 8.75, 12.8], [5.93, 13.67, 4.71], [4.95, 8.1, 3.62], [4.31, 3.39, 1.61], [12.71, 8.67, 2.75], [14.55, 4.0, 12.14], [1.04, 3.2, 3.52], [9.46, 14.77, 2.92]], "Se": [[6.99, 7.92, 7.43], [6.28, 1.89, 7.36], [10.03, 9.89, 11.96], [0.31, 13.84, 12.35], [2.19, 8.43, 8.42], [12.38, 2.86, 0.53], [5.22, 11.14, 8.68], [2.41, 10.17, 11.93], [13.79, 0.56, 6.24], [1.12, 6.99, 5.19], [10.59, 1.89, 3.71], [10.45, 5.42, 2.68], [1.66, 12.17, 8.59], [8.84, 12.31, 0.03], [12.4, 3.23, 11.39], [13.84, 10.26, 6.26], [3.93, 13.65, 11.72], [13.53, 3.25, 3.93], [10.41, 7.03, 8.99], [7.9, 4.52, 9.99], [7.51, 13.19, 6.56], [6.59, 8.95, 10.99], [13.96, 6.66, 2.09], [6.28, 1.53, 11.16], [7.71, 12.87, 11.17], [12.4, 13.7, 0.7], [11.45, 12.91, 11.88]], "Te": [[4.67, 3.37, 13.83], [3.77, 6.75, 11.25], [13.57, 10.18, 10.15], [14.51, 6.59, 12.55], [12.34, 6.3, 6.11], [7.56, 7.9, 3.21], [8.86, 10.64, 3.94], [13.74, 10.19, 13.95], [4.89, 10.11, 5.31], [2.75, 1.44, 13.19], [6.51, 4.55, 2.38], [9.52, 1.04, 13.25], [2.42, 3.07, 5.77], [2.3, 10.7, 4.67], [3.84, 14.12, 6.2], [1.52, 1.13, 9.48], [2.3, 5.02, 2.16], [2.31, 5.93, 13.43], [11.14, 3.04, 7.79], [1.13, 0.84, 2.46], [9.49, 10.85, 8.47], [3.88, 0.89, 2.47], [10.64, 8.59, 5.12], [6.97, 9.68, 0.16], [14.38, 10.57, 1.8], [3.77, 4.29, 9.99], [11.24, 6.63, 13.82], [4.65, 5.93, 5.09], [12.81, 13.98, 8.13], [9.79, 1.03, 9.19], [10.45, 13.0, 4.48], [2.73, 12.27, 0.27], [10.83, 8.74, 0.78], [8.7, 4.6, 5.83], [8.54, 6.24, 13.41], [0.49, 2.64, 14.22], [14.5, 4.55, 8.22], [5.52, 12.01, 2.67], [4.79, 7.96, 14.46], [6.31, 13.7, 0.52], [3.29, 8.89, 1.78], [8.08, 3.0, 0.5], [7.07, 1.0, 3.69]]}}, "density": {"method": "The volume that VASP's r²SCAN+rVV10 gave after the learned potential's quench.", "known_error": "It was about 4% under the measured density in 32 chalcogenide glasses and films.", "g_per_cm3": 5.01}, "thermal_conductivity": {"method": "Calculated by the harmonic theory of Allen and Feldman, in r²SCAN+rVV10 without spin, by our plane-wave PAW DFT code. That relaxed the cell's atoms again at its volume, to 0.003 eV/Å, and found its force constants by perturbation theory, at 300 eV and Γ. They were interpolated to 4×4×4 wavevectors. The long-ranged forces of the Born charges are left out in this cell, where the filled and empty levels at that k-point, which may be a defect's, lie within 0.5 eV, and the levels there are smeared by 0.05 eV. A mode's diffusivity sums its couplings to the others by the heat flux, and we gave that sum's delta function a Gaussian's standard deviation of 0.33 meV, which is four spacings of the lower half of the modes. The modes have Bose–Einstein statistics, and the structure is frozen at every temperature. Anharmonicity, the long free paths of sound waves, any electrons' heat and a film's interfaces are left out.", "known_error": "It usually reads low, and it failed its check on changes. For about 35 chalcogenide glasses and films at room temperature, it gave a median of about 0.75 of the measured value, and 0.6 to 1.15 for eight in ten. Most bulk selenides read about 0.7, as did Ge₂Sb₂Te₅, the best-measured film, while one laboratory's films and two Te-rich glasses mostly read high. It followed the changes among bulk Ge–Ga–Se glasses, but among like tellurides it did worse than assuming none. Other temperatures are unchecked, and many such glasses soften or crystallise below 600 K.", "at_300_k_w_per_m_k": 0.132, "along_x_y_and_z_at_300_k_w_per_m_k": [0.126, 0.141, 0.129], "by_temperature_w_per_m_k": {"100 K": 0.124, "150 K": 0.129, "200 K": 0.131, "250 K": 0.132, "300 K": 0.132, "400 K": 0.133, "500 K": 0.133, "600 K": 0.133}}, "run_times": ["r²SCAN+rVV10 relaxation, perturbation theory and Allen–Feldman sums in our DFT code (100 atoms): 2,547 s on 16 vCPUs (AMD EPYC)."]}